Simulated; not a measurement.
{"property": "energy of a planar fault", "host": "Si", "host_structure": "diamond-cubic", "fault": "extrinsic stacking fault on (1 1 1)", "series": ["The extrinsic stacking fault on (1 1 1) in diamond-cubic crystals", "Planar faults in diamond-cubic Si"], "definition": "The energy is the excess over the perfect crystal, for each unit of the fault's area.", "method": "r²SCAN, with plane waves and PAW, in a periodic cell of 32 atoms with no vacuum, and one fault in its 50 Å. The stacking defines the structure, so none was searched for. The atoms and the cell relaxed along the normal, keeping the threefold symmetry. The plane waves faded out smoothly about a cutoff of 300 eV, with Gaussian smearing of 0.01 eV, and energies are taken to zero width. It was relaxed on 7×7×1 k-points, and its energy is on 12×12×1. The DFT code's search for lower electronic states ran on each final structure, and included magnetic ones. HSE06, PBEsol and LDA repeated it as single points on r²SCAN's structures, at 300, 300 and 300 eV. The structures were scaled by 0.998 for PBEsol and 0.992 for LDA, which brings the pure host to that functional's own volume. HSE06 took the coarser mesh, and its energies add r²SCAN's change from that to the finer one. TASK gave band edges alone. There is no spin–orbit coupling, and no vibration or temperature. Neighbours are listed out to 2.88 Å, or to 1.22 times the nearest one's distance if that is more.", "known_errors": "Against measured intrinsic, I2 and single Shockley faults in 20 semiconductors, the median error was 10% (6 mJ/m²) in r²SCAN, 11% in HSE06, 18% in PBEsol and 29% in LDA. r²SCAN missed by a factor of 1.7 to 4.6 in ZnO, where it was low, and in GaN, InN, BeO, ZnS and ZnSe, where it was high. Other stackings' energies weren't checked. Cells half as long again moved 14 faults' energies by 1.2 mJ/m² (0.5%) on average, and at most by 9 (2.5%).", "fault_energy_mJ_per_m2": {"r2SCAN": 41.8, "HSE06": 41.5, "PBEsol": 19.4, "LDA": 20.2}, "agreement": "The methods agree on the sign. They span 22.4, or 73% of their mean size.", "band_edges": {"about": "These are one-electron levels of the repeated cell, with no exciton. Each shift is from the perfect crystal's edge, aligned by the atoms' potentials midway between faults, and a narrowing over the gap means that the bands overlap. r²SCAN looked for the edges at the crystal's valleys and along lines of the plane's zone, and the other functionals took its best k-points, which are in the cell's first two reciprocal vectors. A share is a level's within 6 Å of a fault's middle, where 25% of the atoms lie. A level that the fault binds weakly or repels depends on the faults' spacing. A shift away from the gap comes from the repetition, and a lone fault has none. Against 12 measured falls of an exciton's energy at stacking faults, HSE06's narrowing had a median error of 23% (0.03 eV). It was within 15% for six of seven faults in 4H-SiC and 78% too large for the (4,1) fault, and 31 to 52% too small in GaN, ZnO and GaAs. Other boundaries' levels weren't checked. Cells half as long again moved five narrowings by 0.02 eV (14%) on average, and more than doubled 3C-SiC's, which is polar.", "HSE06": {"perfect_gap_eV": 1.139, "narrowing_eV": 0.022, "last_filled_level": {"shift_eV": 0.052, "share_near_a_fault": 0.64, "k_in_the_plane": [0.0, 0.0]}, "first_empty_level": {"shift_eV": 0.03, "share_near_a_fault": 0.14, "k_in_the_plane": [0.417, 0.0]}}, "r2SCAN": {"perfect_gap_eV": 0.774, "narrowing_eV": 0.021, "last_filled_level": {"shift_eV": 0.05, "share_near_a_fault": 0.61, "k_in_the_plane": [0.0, 0.0]}, "first_empty_level": {"shift_eV": 0.029, "share_near_a_fault": 0.14, "k_in_the_plane": [0.417, 0.0]}}, "TASK": {"perfect_gap_eV": 1.02, "narrowing_eV": 0.014, "last_filled_level": {"shift_eV": 0.049, "share_near_a_fault": 0.58, "k_in_the_plane": [0.0, 0.0]}, "first_empty_level": {"shift_eV": 0.035, "share_near_a_fault": 0.11, "k_in_the_plane": [0.417, 0.0]}}, "agreement_on_the_narrowing": "The methods agree on the sign. They span 0.008, or 42% of their mean size."}, "at_the_fault_r2SCAN": {"energy_for_each_cell_of_the_plane_meV": 33.5, "area_of_that_cell_ang2": 12.84, "on_the_coarser_mesh_mJ_per_m2": 43.4, "expansion_along_the_normal_ang": 0.035, "before_relaxing_mJ_per_m2": 46.1, "layers_by_cubic_or_hexagonal_stacking": "ccccccchchcccccc", "nearest_inequivalent_atoms": [{"element": "Si", "height_ang": -5.13, "stacking": "cubic", "neighbours_ang": "4 Si at 2.358", "bader_charge_e": 0.01}, {"element": "Si", "height_ang": -4.34, "stacking": "hexagonal", "neighbours_ang": "3 Si at 2.359, 1 Si at 2.376", "bader_charge_e": -0.01}, {"element": "Si", "height_ang": -1.96, "stacking": "hexagonal", "neighbours_ang": "3 Si at 2.358, 1 Si at 2.376", "bader_charge_e": -0.01}, {"element": "Si", "height_ang": -1.18, "stacking": "cubic", "neighbours_ang": "4 Si at 2.357", "bader_charge_e": 0.01}]}, "perfect_crystal_r2SCAN": {"space_group": "Fd-3m (227)", "unstrained_cell_to_which_the_indices_refer": {"a_ang": 5.444, "b_ang": 5.444, "c_ang": 5.444, "alpha": 90.0, "beta": 90.0, "gamma": 90.0}, "bulk_modulus_at_fixed_shape_and_sites_GPa": 97, "unstrained_gap_eV": 0.77, "atoms": [{"element": "Si", "neighbours_ang": "4 Si at 2.358", "bader_charge_e": 0.0}]}, "structure_r2SCAN": {"space_group": "P-3m1 (164)", "cell_ang": [[3.85, 0.0, 0.0], [1.925, 3.334, 0.0], [0.0, 0.0, 50.329]], "atoms_ang": ["Si 0.000 0.000 -0.017", "Si 0.000 0.000 2.341", "Si 3.850 2.223 3.127", "Si 3.850 2.223 5.484", "Si 1.925 1.111 6.270", "Si 1.925 1.111 8.628", "Si 0.000 0.000 9.413", "Si 0.000 0.000 11.771", "Si 3.850 2.223 12.556", "Si 3.850 2.223 14.914", "Si 1.925 1.111 15.699", "Si 1.925 1.111 18.057", "Si 0.000 0.000 18.842", "Si 0.000 0.000 21.197", "Si 3.850 2.223 21.986", "Si 3.850 2.223 24.362", "Si 0.000 0.000 25.150", "Si 0.000 0.000 27.504", "Si 1.925 1.111 28.292", "Si 1.925 1.111 30.668", "Si 0.000 0.000 31.457", "Si 0.000 0.000 33.813", "Si 3.850 2.223 34.597", "Si 3.850 2.223 36.955", "Si 1.925 1.111 37.740", "Si 1.925 1.111 40.098", "Si 0.000 0.000 40.883", "Si 0.000 0.000 43.241", "Si 3.850 2.223 44.027", "Si 3.850 2.223 46.384", "Si 1.925 1.111 47.170", "Si 1.925 1.111 49.527"]}, "run_times": ["r²SCAN relaxation of the perfect crystal, in the DFT code (2 atoms): 6 s on 8 vCPUs (AMD EPYC).", "r²SCAN relaxation of a fault, with single points of it and of the perfect crystal, in the DFT code (32 atoms): 77 s on 16 vCPUs (AMD EPYC).", "HSE06 single points on r²SCAN's structures, in the DFT code (32 atoms): 22 s on one H200.", "PBEsol search for the perfect crystal's volume, in the DFT code (2 atoms): 4 s on 8 vCPUs (AMD EPYC).", "PBEsol single points on r²SCAN's structures, in the DFT code (32 atoms): 36 s on 16 vCPUs (AMD EPYC).", "LDA search for the perfect crystal's volume, in the DFT code (2 atoms): 4 s on 8 vCPUs (AMD EPYC).", "LDA single points on r²SCAN's structures, in the DFT code (32 atoms): 33 s on 16 vCPUs (AMD EPYC).", "TASK single points on r²SCAN's structures, in the DFT code (32 atoms): 63 s on 16 vCPUs (AMD EPYC)."]}